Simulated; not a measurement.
{"property": "XPS core-level shifts at a defect", "host": "wurtzite AlN", "formula": "AlN", "space_group": "P6_3mc", "defect": "Al on a site of N", "symbol": "Al_N(+4)", "charge": 4, "series": ["Core-level shifts of the host's atoms around native defects in wurtzite AlN"], "method": "Every value is calculated by DFT, and not measured, in the plane-wave PAW program VASP 6.6.1. The cell has 160 sites, on a lattice from r²SCAN in our DFT code, with one mean-value k-point, a cutoff of 410 eV and the PAW files Al_GW and N. The start is the lowest state of this charge in an earlier search of many sites, shapes and spins, in r²SCAN and HSE06. Its relaxation is in the meta-GGA r²SCAN, as a closed shell. That state's bonds, charges and core levels are used to choose at most three atoms, within 5.5 Å of the defect. On that structure, r²SCAN, the screened hybrid HSE06 and the GGA PBEsol give each one's binding energy as the difference of two total energies (ΔSCF), without and with a whole core hole. Its electron leaves the cell, the valence electrons relax, and the atoms and the other core electrons are held. The hole has no spin, and there is no spin–orbit coupling. Such an energy holds a constant of the PAW file, so only its shift is given, from a reference in the same supercell. Our own code aligns each cell with the perfect one by its far atoms' core levels, and takes out the potential of a charged defect's images, as Kumagai and Oba's point charges (Phys. Rev. B 89, 195205) in the crystal's calculated static permittivity. Bader charges are from critic2, with the smooth valence density summed in the whole density's basins, so they can differ from all-electron ones. The warm-ups start from neutral atoms' density, which in a charged cell draws a harmless warning from VASP's mixer (BRMIX).", "definitions": "A positive shift is to a higher binding energy. It's that between two peaks of one sample, with one Fermi level, in the limit of few defects. A defect that moves the Fermi level also moves all the peaks together, which isn't counted. A charged defect's own potential is counted, with no screening by free carriers or by a nearby defect of the other sign. The initial-state part is from the Kohn–Sham core level in the ground state, and the screening part is the rest, which is negative where the electrons screen the hole better than at the reference. The final state is the one that an SCF with a closed shell reached, and there are no satellites, widths or intensities. Few atoms lie beside a dilute defect, so a shift doesn't show that its peak could be seen. A small v is a vacancy.", "lab_check": "This method missed its lab check, whose mark was a mean miss of 25%. On 36 shifts of a host's atom with one or two known bonds changed, r²SCAN's mean miss was 0.63 eV, or 56% of the measured shifts' mean size (59% in HSE06 and 52% in PBEsol). Of the 34 that were measured at 0.3 eV or more, it gave 33 the right sign and 1 almost no shift, but it gave the smaller shift of Si–H in silicon the wrong sign. All are lines of O, C, Si, Ge or As, so no metal's line was checked, and none was measured at a lone defect in a bulk crystal. They are of the same bond at a surface, at an interface or in a film, where its strain, screening and charge differ. Our shift was too large in 13 of the 14 where our defect was charged (mostly O–H), and too small in 15 of the 22 where it was neutral. On 6 shifts between two forms of a guest, mostly in heavily doped or implanted samples, r²SCAN's mean miss was 2.55 eV (89%), with every sign right. Most of that miss is from two shifts in SiO₂ between forms of opposite charge, which it made about 2.5 times too large.", "known_error": "In our tests in r²SCAN, a cell about twice as large moved 35 shifts at 16 charged defects by a mean 0.02 eV (1.5% of their mean size) and at most 0.08, and 12 shifts at 6 neutral ones by a mean 0.04 eV (6%) and at most 0.15, at a deep defect in silicon. A cutoff of 600 eV with harder PAW files for the light elements moved 20 shifts by a mean 0.01 eV (0.7%). Like atoms' core levels in the perfect cells differ by up to 0.04 eV, and mostly by under 0.01, so a shift of under 0.1 eV means little. Searching 47 defects again, with three times the random moves, found a state that was over 0.1 eV lower at 5 of their 154 stable charges (3%), all in oxides.", "notes": ["In the search for starts, the same atoms had a lower state as another defect, so this one is metastable.", "In our tests on a few gas molecules, the frozen core of this PAW file for Al put two Al 2p shifts a mean 0.15 eV (12%) off all-electron ΔSCF's in PySCF."], "lines": [{"line": "Al 2p", "atom": "Al1", "which": "part of the defect itself, on no site of Al's own or sharing one", "neighbours_in_r²SCAN": "4 N at 2.05 to 2.14 Å and 5 Al at 2.45 to 2.49 Å", "Bader_charge_in_r²SCAN_e": 1.23, "against": "the line of Al in the perfect crystal", "shift_eV": {"r²SCAN": 3.14, "HSE06": 3.28, "PBEsol": 3.06}, "agreement_between_methods": "The three methods agree on the sign. They span 0.22 eV, or 7% of their mean size.", "parts_in_r²SCAN_eV": {"initial_state": 3.82, "screening": -0.68}, "alignment_and_images_included_in_r²SCAN_eV": 1.63, "reference_sites_in_r²SCAN": [{"neighbours": "4 N at 1.89 to 1.90 Å", "Bader_charge_e": 2.4}]}, {"line": "N 1s", "atom": "N4", "which": "the N whose bonds the defect changes most, or one of several such, which is on or near a site of its own, 2.1 Å from the nearest part of the defect", "neighbours_in_r²SCAN": "5 Al at 1.93 to 2.07 Å", "Bader_charge_in_r²SCAN_e": -2.47, "against": "the line of N in the perfect crystal", "shift_eV": {"r²SCAN": 2.65, "HSE06": 2.67, "PBEsol": 2.57}, "agreement_between_methods": "The three methods agree on the sign. They span 0.10 eV, or 4% of their mean size.", "parts_in_r²SCAN_eV": {"initial_state": 2.96, "screening": -0.31}, "alignment_and_images_included_in_r²SCAN_eV": 1.58, "reference_sites_in_r²SCAN": [{"neighbours": "4 Al at 1.89 to 1.90 Å", "Bader_charge_e": -2.4}]}], "structure_in_r²SCAN": {"shape": "One Al lies between the sites, with 4 N at 2.05 to 2.14 Å and 5 Al at 2.45 to 2.49 Å. A 4-fold site of N is empty, 1.69 Å from the Al. Of the host's other atoms, these have drawn together: N–Al from 3.08 to 1.96 Å, Al–Al from 3.07 to 2.49 Å and Al–Al from 3.07 to 2.57 Å.", "largest_force_eV_per_Å": 0.02, "triplet_above_the_closed_shell_at_this_structure_and_k_point_eV": 3.12, "nearest_and_most_shifted_atoms": {"columns": "atom, x, y and z (Å from the defect's middle), Bader charge (e), and initial-state shift (eV; Al 2p and N 1s) from its own site in the perfect crystal, or for one of the defect's own atoms from its reference", "rows": ["Al1 0.607 -0.351 -0.475 +1.23 +3.82", "Al2 -2.280 1.318 1.107 +2.25 +2.26", "N3 0.911 -2.199 0.356 -2.47 +2.96", "N4 2.361 0.313 0.361 -2.47 +2.96", "Al5 -0.697 -1.601 1.229 +2.25 +2.34", "Al6 1.040 1.413 1.230 +2.25 +2.34", "N7 -0.519 -1.380 -1.970 -2.44 +2.94", "N8 0.935 1.141 -1.967 -2.44 +2.94", "Al9 2.667 0.374 -1.592 +2.40 +2.23", "Al10 -0.742 0.429 -2.376 +2.38 +2.39", "Al11 1.012 -2.501 -1.599 +2.40 +2.27", "N12 2.499 -1.442 -2.027 -2.39 +2.12", "Al13 2.546 -1.468 1.096 +2.40 +1.97", "N14 -2.146 1.238 2.951 -2.39 +1.72", "N15 -2.147 3.031 0.454 -2.39 +1.70", "N16 -3.702 0.345 0.454 -2.39 +1.74", "N17 -0.632 0.368 -4.336 -2.45 +2.75"]}, "primitive_cell_Å": ["3.1071 0.0000 0.0000", "-1.5536 2.6908 0.0000", "0.0000 0.0000 4.9789"], "supercell_matrix": [[-4, 0, 0], [1, -2, 2], [2, 5, 0]], "nearest_image_Å": 12.4}, "run_times": ["r²SCAN relaxation in VASP, with core levels and a triplet's single point (160 atoms): 408 s on 16 vCPUs (AMD EPYC).", "r²SCAN relaxation of the perfect cell in VASP, with core levels (160 atoms): 205 s on 16 vCPUs (AMD EPYC).", "r²SCAN single point in VASP, and its Bader charges in critic2, 2 runs (160 atoms): 162 to 245 s each on 16 vCPUs (AMD EPYC).", "r²SCAN single points without a core hole and with each, in VASP, from a semilocal warm-up, 3 runs (160 atoms): 252 to 394 s each on 16 vCPUs (AMD EPYC, Intel Xeon).", "HSE06 single point without a core hole, in VASP, from a semilocal warm-up, 2 runs (160 atoms): 579 to 627 s each on 16 vCPUs (Intel Xeon).", "HSE06 single point with a core hole, in VASP, from a semilocal warm-up, 4 runs (160 atoms): 383 to 462 s each on 16 vCPUs (AMD EPYC).", "PBEsol single points without a core hole and with each, in VASP, from a semilocal warm-up, 3 runs (160 atoms): 89 to 197 s each on 16 vCPUs (Intel Xeon).", "PBEsol single point without a core hole, in VASP, from a semilocal warm-up (160 atoms): 59 s on 16 vCPUs (Intel Xeon)."]}